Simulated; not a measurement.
{"reaction": "Ti(OMe)3(SMe) → Ti(OMe)3 + SMe", "what": "Loss of SMe from (methanethiolato)trimethoxotitanium as a radical, in the gas", "ligands": {"OMe": "methoxo", "SMe": "methanethiolato"}, "about": "Each species is calculated as one uncharged molecule in vacuum, in its lowest form found, whatever its form in a real solid, liquid or vapour. Molecules are chosen to fill series, and some have never been made.", "series": ["Loss of SMe from M(OMe)3(SMe) as a radical, in the gas", "Loss of X from Ti(OMe)3X as a radical, in the gas", "Loss of SMe from Ti(SMe)Z3 as a radical, in the gas"], "method": {"program": "The DFT code, in Gaussian basis sets, with all electrons and scalar relativity (X2C).", "structures": "Shapes, conformers and spins were searched with the learned potential OrbMol-v2. The lowest few of each spin were then relaxed in PBE0-D3(BJ), which also gave the harmonic vibrations. That used x2c-TZVPPall on C and H, and the energies' basis on other atoms.", "energies": "Single points on those structures, each with a search for lower electronic states, in x2c-TZVPPall (quadruple zeta from K on) with added diffuse functions, and with no counterpoise correction. Open shells are unrestricted, and so is a singlet where that lowers it. Each species has the spin that is lowest in ωB97M-V, which is the main method. ωB97M(2) is a double hybrid. Its second-order term can fail badly for a partly filled d shell, above all in the first row.", "CCSD(T)": "On restricted Hartree–Fock orbitals, in x2c-TZVPPall, plus MP2's change on going to x2c-QZVPPall with added diffuse functions. Hf to Hg instead have cc-pwCVTZ-PP and cc-pwCVQZ-PP, with core potentials. The valence is correlated, with any shells just under it, and the rest is frozen. It isn't extrapolated to a complete basis.", "thermal_terms": "An ideal gas at 1 bar, of rigid rotors with PBE0-D3(BJ)'s unscaled harmonic vibrations. The entropy of modes under about 100 cm⁻¹ is damped by Grimme's formula. Only one conformer counts, so entropies and free energies of floppy molecules are rough. All the methods share these terms, and the spin–orbit shift.", "charges_and_bond_orders": "Intrinsic charges and spin populations come from the DFT code's own form of intrinsic atomic orbitals, and bond orders are Wiberg–Mayer indices in similar orbitals.", "spin_orbit_coupling": "Only degenerate radicals' first-order lowering is counted, from their PBE0 orbitals, or for a free atom from the DFT code's built-in PBE atom."}, "check_against_measurements": "This reaction counts as unchecked, as the check had too few cases like it. On 30 measured transition metals' bond enthalpies (nearly all to F, Cl or methyl, and none of them to Zr or Hf), ωB97M-V is off by a mean of 18 kJ/mol (4.8%), and passes the marks that were set beforehand.", "check_of_the_search": "Of 139 random reactions that were searched again, with 2.5 times the effort and other random starts, 0 of 263 species and 2 of 32 saddles came out over 4 kJ/mol lower. The largest fall in a barrier was 41 kJ/mol (13%). The reaction enthalpies moved by a mean of 0.1 kJ/mol (0.04%). That leaves out 1 whose repeat hadn't ended.", "products_less_reactants": {"enthalpy_at_298_K_kJ_per_mol": {"ωB97M-V": 264.3, "PBE0-D3(BJ)": 274.9, "r²SCAN-D4": 297.0, "ωB97M(2)": 284.5, "CCSD(T)": 284.1}, "agreement": "The 5 values agree on its sign. They span 33 kJ/mol, or 12% of ωB97M-V's.", "its_parts_kJ_per_mol": {"ωB97M-V electronic energy": 276.3, "spin–orbit shift": -2.2, "PBE0-D3(BJ) zero-point energy": -11.2, "heating to 298 K": 1.5}, "PBE0-D3(BJ)_entropy_at_298_K_J_per_mol_K": 172, "ωB97M-V_Gibbs_energy_at_1_bar_kJ_per_mol": {"298 K": 213, "500 K": 175, "700 K": 138}, "D3(BJ)_dispersion's_part_of_PBE0's_value_kJ_per_mol": 15.8}, "the_broken_bond_in_PBE0-D3(BJ)": {"ligand": "SMe", "distances_Å": {"Ti–S": 2.31}, "bond_order": 0.95, "relaxed_force_constant_N_per_m": 187, "ligand's_intrinsic_charge_e": -0.35, "ligand's_Bader_charge_e": -0.53, "electronic_energy_to_part_the_unrelaxed_fragments_kJ_per_mol": 326, "their_relaxation_afterwards_kJ_per_mol": {"the rest": -38, "the ligand": -2}}, "ceilings_on_the_rate": {"method": "A rough ceiling, as no path was searched: the equilibrium constant, times the rate at which the two products would rejoin if every collision of hard spheres 5 Å across did so, and at most kT/h. A barrier to rejoining, a change of spin or the need to line up makes the real rate lower, perhaps by powers of ten. It's the forward rate alone, in the high-pressure limit, so a small molecule at a reactor's pressure can be far slower, and a surface far faster. The rates aren't checked against measurements, and an error of 10 kJ/mol changes one 8-fold at 300 °C. The methods share their entropies, whose error can be tenfold too, and isn't in the spread.", "200 °C": {"log10_of_the_rate_per_s": {"ωB97M-V": -10.1, "PBE0-D3(BJ)": -11.3, "r²SCAN-D4": -13.7, "ωB97M(2)": -12.3, "CCSD(T)": -12.3}, "spread_across_methods_in_powers_of_ten": 3.6, "in_ωB97M-V": {"set_by": "the products' parting", "ΔH_kJ_per_mol": 263, "log10_of_the_prefactor_of_exp(−ΔH/RT)_per_s": 18.9}}, "300 °C": {"log10_of_the_rate_per_s": {"ωB97M-V": -5.0, "PBE0-D3(BJ)": -5.9, "r²SCAN-D4": -7.9, "ωB97M(2)": -6.8, "CCSD(T)": -6.8}, "spread_across_methods_in_powers_of_ten": 3.0, "in_ωB97M-V": {"set_by": "the products' parting", "ΔH_kJ_per_mol": 262, "log10_of_the_prefactor_of_exp(−ΔH/RT)_per_s": 18.9}}, "400 °C": {"log10_of_the_rate_per_s": {"ωB97M-V": -1.4, "PBE0-D3(BJ)": -2.2, "r²SCAN-D4": -3.9, "ωB97M(2)": -2.9, "CCSD(T)": -2.9}, "spread_across_methods_in_powers_of_ten": 2.5, "in_ωB97M-V": {"set_by": "the products' parting", "ΔH_kJ_per_mol": 261, "log10_of_the_prefactor_of_exp(−ΔH/RT)_per_s": 18.9}}}, "species": [{"species": "Ti(OMe)3(SMe)", "name": "(methanethiolato)trimethoxotitanium", "formula": "C4H12O3STi", "spin": "singlet", "starts_relaxed": {"by the learned potential": 32, "by DFT, until clearly higher": 2}, "in_PBE0-D3(BJ)": {"bonds_to_the_centre": [{"ligand": "OMe", "count": 2, "distances_Å": {"Ti–O": 1.781}, "bond_order": 1.0, "relaxed_force_constant_N_per_m": 363, "ligand's_intrinsic_charge_e": -0.35}, {"ligand": "OMe", "count": 1, "distances_Å": {"Ti–O": 1.77}, "bond_order": 1.04, "relaxed_force_constant_N_per_m": 387, "ligand's_intrinsic_charge_e": -0.32}, {"ligand": "SMe", "count": 1, "distances_Å": {"Ti–S": 2.31}, "bond_order": 0.95, "relaxed_force_constant_N_per_m": 187, "ligand's_intrinsic_charge_e": -0.35}], "angles_degrees": {"O–Ti–O": [109, 113, 114], "O–Ti–S": [105, 107, 109]}, "centre's_charge_e": {"intrinsic": 1.38, "Bader": 2.21}, "dipole_moment_D": 2.7, "highest_filled_level_eV": -6.32, "orbital_gap_eV": 5.19, "zero_point_energy_kJ_per_mol": 430.5, "entropy_at_298_K_J_per_mol_K": 540, "strongest_harmonic_infrared_bands_[cm⁻¹,km/mol]": [[642, 143], [1172, 250], [1194, 978], [1227, 227], [3014, 278]], "atoms_Å": "Ti 0.000 0.000 0.000; C -1.599 2.501 -0.702; O -0.537 1.635 -0.458; H -2.067 2.801 0.241; H -2.359 2.026 -1.330; H -1.237 3.398 -1.211; C 2.862 0.412 -0.963; O 1.715 -0.181 -0.446; H 3.207 -0.138 -1.843; H 2.675 1.452 -1.251; H 3.661 0.397 -0.215; C -1.299 -2.495 -1.255; O -1.051 -1.273 -0.637; H -0.371 -2.949 -1.615; H -1.771 -3.179 -0.545; H -1.975 -2.356 -2.104; C 0.994 1.109 2.770; S -0.215 -0.167 2.294; H 0.875 1.298 3.836; H 0.819 2.040 2.231; H 2.010 0.765 2.583"}}, {"species": "Ti(OMe)3", "name": "trimethoxotitanium", "formula": "C3H9O3Ti", "spin": "doublet", "⟨S²⟩_in_ωB97M-V": 0.752, "starts_relaxed": {"by the learned potential": 32, "by DFT, until clearly higher": 1}, "in_PBE0-D3(BJ)": {"bonds_to_the_centre": [{"ligand": "OMe", "count": 3, "distances_Å": {"Ti–O": 1.791}, "bond_order": 0.95, "relaxed_force_constant_N_per_m": 405, "ligand's_intrinsic_charge_e": -0.42}], "angles_degrees": {"O–Ti–O": [120]}, "centre's_charge_e": {"intrinsic": 1.25, "Bader": 1.92}, "centre's_intrinsic_spin_population": 1.07, "dipole_moment_D": 0.03, "highest_filled_level_eV": -5.28, "orbital_gap_eV": 4.35, "zero_point_energy_kJ_per_mol": 325.9, "entropy_at_298_K_J_per_mol_K": 468, "strongest_harmonic_infrared_bands_[cm⁻¹,km/mol]": [[206, 29], [620, 308], [1226, 1595], [3004, 346], [3072, 224]], "atoms_Å": "Ti 0.000 0.000 0.000; C -2.949 -1.004 0.613; O -1.660 -0.564 0.366; H -2.949 -1.786 1.380; H -3.402 -1.415 -0.295; H -3.578 -0.181 0.968; C 1.342 -0.716 -2.787; O 0.753 -0.405 -1.573; H 0.824 -1.552 -3.268; H 2.392 -0.996 -2.649; H 1.306 0.144 -3.464; C 1.593 1.722 2.140; O 0.903 0.973 1.202; H 1.479 2.792 1.937; H 2.661 1.483 2.119; H 1.217 1.525 3.150"}}, {"species": "SMe", "name": "methanethiyl radical", "formula": "CH3S", "smiles": "C[S]", "spin": "doublet", "⟨S²⟩_in_ωB97M-V": 0.753}], "run_times": ["search over shapes, conformers and spins, with the learned potential OrbMol-v2, 3 runs (5 to 21 atoms): 11 to 168 s each on 4 vCPUs (AMD EPYC, Intel Xeon).", "PBE0-D3(BJ) relaxations and vibrations, in the DFT code, 2 runs (16 to 21 atoms): 177 to 476 s each on 8 vCPUs (AMD EPYC).", "single points in four functionals, with PBE0's charges and bond orders, in the DFT code, 2 runs (16 to 21 atoms): 165 to 183 s each on 8 vCPUs (AMD EPYC).", "PBE0-D3(BJ) relaxations and vibrations, in the DFT code (5 atoms): 32 s on 4 vCPUs (AMD EPYC).", "single points in four functionals, with PBE0's charges and bond orders, in the DFT code (5 atoms): 24 s on 4 vCPUs (AMD EPYC).", "CCSD(T) in a triple-zeta basis, and MP2 in a quadruple-zeta one, in the DFT code, 2 runs (16 to 21 atoms): 651 to 926 s each on 32 vCPUs (AMD EPYC).", "CCSD(T) in a triple-zeta basis, and MP2 in a quadruple-zeta one, in the DFT code, in which at least one calculation stopped for want of memory (16 atoms): 215 s on 16 vCPUs (AMD EPYC).", "CCSD(T) in a triple-zeta basis, and MP2 in a quadruple-zeta one, in the DFT code (5 atoms): 15 s on 4 vCPUs (AMD EPYC).", "PBE0-D3(BJ) single points of the two unrelaxed fragments, in the DFT code (16 atoms): 15 s on 8 vCPUs (AMD EPYC)."]}